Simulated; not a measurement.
{"formula": "LiAc4AuO8", "space_group": "Cmmm", "property": "spin–orbit splittings at the band edges", "method": {"name": "r²SCAN with spin–orbit coupling", "program": "dft", "known_error": "In our tests on 11 semiconductors with no atom heavier than tellurium, r²SCAN's split-off energies were typically 5% under the measured ones (in Carrier and Wei, arXiv:cond-mat/0403409), while its gaps are usually too narrow, and its spin splittings have had only one test against measurement (Sakano et al., arXiv:1205.3005)."}, "notes": ["The bands, and so the gap, were made self-consistent with spin–orbit coupling, with no atom moved.", "The crystal has an inversion, which with time reversal keeps every level twofold, so no band's spins are split.", "Coordinates of k are in the reciprocal axes of the conventional cell.", "The remaining notes are on the crystal's structure and ground state.", "In our tests on compounds of Rh, Ir, Pd, Pt or Au with oxygen or a halogen, the gap in r²SCAN was typically 30 to 50% narrower than HSE06's, which may itself be too wide."], "structure": {"cell": {"a": 5.905, "b": 13.038, "c": 5.906}, "sites": [["Li", "2a", 0, 0, 0], ["Au", "2c", 0.5, 0, 0.5], ["Ac", "4i", 0, 0.3521, 0], ["Ac", "4j", 0, 0.1486, 0.5], ["O", "8m", 0.25, 0.25, 0.249], ["O", "8o", 0.2562, 0, 0.2566]], "relaxed_in": "r²SCAN", "starting_structure": "a guess, made by putting other elements into another crystal's structure, and relaxing or resizing it with learned potentials"}, "values": {"r²SCAN_gap_without_the_coupling_eV": 1.87, "r²SCAN_gap_with_the_coupling_eV": 1.87, "valence_top_at": "near k = (0.39, 0.99, 0.4)", "conduction_bottom_at": "near k = (0.51, 0, 0.5)", "valence_spin_splitting_meV": 0, "valence_spin_splitting_coefficient_α_eV_Å": 0, "conduction_spin_splitting_meV": 0, "conduction_spin_splitting_coefficient_α_eV_Å": 0}, "ground_state": {"method": "r²SCAN", "program": "dft", "energy_above_hull_meV_per_atom": 0, "magnetic_order": "none"}, "notes_on_the_results": {"notes": ["Without the coupling, neither edge is a threefold level that lies clear of the other bands, so no split-off energy is given."]}, "run_times": {"this_property": ["r²SCAN+SOC single point with band energies (14 atoms, 48 k-points, with a search for the band edges over many further k-points): 4.2 min on 16 vCPUs (AMD EPYC)."]}}